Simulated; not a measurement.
{"material": "amorphous Ga₈₅Si₁₅ oxide", "nominal_atomic_percent": {"Ga": 33.01, "O": 61.17, "Si": 5.83}, "how_its_cells_were_made": "The learned potential PET-MAD-S 1.6 cooled 6 melts of about 103 atoms (starting temperature 2900 to 3100 K) at 64 to 69 K/ps, with its pressure corrected to DFT's, to 45% of their starting temperature, and then to 300 K in a few ps. VASP, in r²SCAN+rVV10 without spin, then relaxed each glass's atoms and volume at 0 K. Springs kept the hot anions from pairing. So fast a quench leaves more disorder than a real glass has, and the composition may really crystallise or unmix.", "cell": "Number 6 of 6. One cell's values scatter about the glass's.", "atoms_in_the_cell": {"Ga": 34, "O": 63, "Si": 6}, "structure": {"method": "A learned potential's quench, last relaxed in r²SCAN+rVV10 by our DFT code.", "cubic_cell_side_angstrom": 10.67, "positions_angstrom": {"Ga": [[0.93, 7.74, 1.3], [3.14, 3.3, 10.45], [9.49, 1.15, 8.3], [5.93, 4.1, 9.04], [3.04, 9.01, 8.1], [6.06, 6.23, 0.93], [6.89, 0.81, 9.58], [10.12, 2.41, 0.52], [4.48, 0.61, 1.35], [9.53, 10.3, 0.46], [1.67, 5.99, 3.78], [7.35, 0.45, 2.08], [6.65, 2.48, 4.03], [1.47, 6.26, 6.49], [8.55, 4.83, 2.25], [9.31, 0.97, 5.02], [2.77, 5.8, 9.23], [10.46, 9.52, 3.52], [1.48, 1.48, 2.88], [4.64, 5.1, 6.67], [3.95, 2.31, 5.87], [5.68, 3.63, 1.62], [1.23, 3.22, 5.41], [10.49, 4.07, 8.08], [2.07, 0.3, 10.6], [6.66, 2.04, 6.99], [1.86, 1.25, 7.91], [1.02, 4.64, 1.51], [0.08, 9.27, 6.78], [6.18, 7.48, 5.02], [7.52, 6.74, 7.8], [5.37, 10.39, 4.59], [4.24, 4.73, 3.77], [9.28, 6.84, 5.0]], "O": [[8.82, 1.24, 1.21], [7.99, 9.37, 1.58], [7.82, 6.56, 1.71], [9.99, 2.8, 4.98], [5.14, 5.35, 2.22], [8.41, 1.36, 6.76], [6.22, 0.68, 0.55], [0.9, 5.02, 5.2], [8.58, 0.03, 9.48], [10.41, 8.43, 8.37], [0.19, 6.99, 10.52], [6.49, 4.62, 0.1], [8.98, 5.14, 4.14], [9.74, 9.83, 5.32], [1.93, 4.75, 10.57], [2.75, 7.79, 1.43], [2.45, 1.88, 9.61], [9.89, 2.78, 9.25], [6.09, 5.59, 7.9], [2.57, 4.74, 2.85], [9.29, 4.61, 6.79], [10.56, 0.7, 3.44], [5.55, 0.23, 2.84], [9.82, 4.27, 1.09], [1.04, 2.76, 1.58], [2.63, 6.99, 4.97], [4.66, 8.67, 7.53], [7.78, 0.98, 3.88], [0.04, 7.37, 5.95], [1.45, 8.92, 3.82], [5.17, 5.96, 5.07], [0.22, 0.48, 7.32], [3.23, 0.98, 6.81], [0.66, 5.81, 8.28], [2.01, 10.18, 8.91], [0.26, 0.71, 10.58], [5.18, 3.27, 7.17], [2.61, 0.55, 1.75], [6.36, 9.29, 5.76], [4.4, 2.52, 0.85], [5.02, 3.05, 3.41], [3.49, 4.07, 5.45], [6.11, 0.24, 7.96], [5.58, 1.4, 5.41], [5.28, 7.7, 0.33], [3.87, 9.88, 0.1], [10.62, 9.25, 1.59], [0.49, 6.28, 2.42], [6.96, 2.54, 8.86], [6.5, 8.09, 3.34], [7.37, 3.43, 2.46], [7.71, 6.89, 5.92], [2.0, 8.94, 6.49], [3.96, 9.26, 4.62], [3.04, 7.65, 9.54], [7.19, 8.49, 8.17], [2.2, 2.06, 4.45], [4.13, 4.49, 9.44], [9.17, 7.97, 3.5], [7.39, 3.42, 5.44], [8.85, 6.27, 8.93], [1.19, 3.08, 7.26], [3.07, 5.96, 7.4]], "Si": [[3.77, 8.25, 0.27], [6.1, 9.36, 7.42], [7.86, 8.03, 2.51], [2.55, 8.64, 4.94], [10.28, 6.99, 9.04], [8.91, 3.97, 5.37]]}}, "density": {"method": "The volume that VASP's r²SCAN+rVV10 gave after the learned potential's quench.", "known_error": "It was 4% from the measured density (root mean square) in 45 oxide glasses and dense films.", "g_per_cm3": 4.85}, "thermal_conductivity": {"method": "Calculated by the harmonic theory of Allen and Feldman, in r²SCAN+rVV10 without spin, by our plane-wave PAW DFT code. That relaxed the cell's atoms again at its volume, to 0.003 eV/Å, and found its force constants by perturbation theory, at 500 eV and Γ. They were interpolated to 4×4×4 wavevectors, with the long-ranged forces of the Born charges. A mode's diffusivity sums its couplings to the others by the heat flux, and we gave that sum's delta function a Gaussian's standard deviation of 1.2 meV, which is four spacings of the lower half of the modes. The modes have Bose–Einstein statistics, and the structure is frozen at every temperature. Anharmonicity, the long free paths of sound waves, any electrons' heat and a film's interfaces are left out.", "known_error": "It usually reads low, and it failed its check on films. For about 55 bulk oxide glasses at room temperature, it gave a median 0.8 of the measured value, and 0.65 to 1.1 for eight in ten. About a quarter of those were measured as diffusivities, which we multiplied by our own heat capacities. For 19 oxide and nitride films the median was 0.8 too, but that range was 0.5 to 1.6, and it predicted the changes between one laboratory's films no better than assuming none. In–Zn and In–Ga–Zn oxides read 0.45 to 0.75, and no oxide of Hf or Zr could be checked. Other temperatures are nearly unchecked, and the cold values can be much lower still, as Si₃N₄'s was at 100 K.", "at_300_k_w_per_m_k": 0.819, "along_x_y_and_z_at_300_k_w_per_m_k": [0.799, 0.805, 0.853], "by_temperature_w_per_m_k": {"100 K": 0.449, "150 K": 0.6, "200 K": 0.701, "250 K": 0.77, "300 K": 0.819, "400 K": 0.881, "500 K": 0.915, "600 K": 0.936}}, "dielectric_response": {"method": "Perturbation theory in r²SCAN+rVV10 by our DFT code, on a shifted 2×2×2 mesh, with the ions' part from the harmonic modes at Γ. One soft mode can dominate that part in a cell.", "known_error": "These weren't themselves checked against measurements. In 356 oxide cells both constants were a median 2% above those of a method in VASP, whose static constant erred by about 25% against measured oxides. That one was 1.6 to 1.8 times too high for five of nine films with much La or Zr, and only 0.4 to 0.6 of the four highest measured constants, those of Nb₂O₅, SrTa₂O₆, LaLuO₃ and a bismuth borate.", "electronic_dielectric_constant": 3.36, "static_dielectric_constant": 10.5, "mean_born_charges_e": {"Ga": 2.96, "O": -1.91, "Si": 3.29}}, "run_times": ["r²SCAN+rVV10 relaxation, perturbation theory with a field and Allen–Feldman sums in our DFT code (103 atoms): 417 s on 16 vCPUs (AMD EPYC)."]}